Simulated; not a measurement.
{"formula": "TaRhSi", "space_group": "P2_1/m", "property": "orbital make-up of the electronic states", "method": {"name": "r²SCAN, with Löwdin's projections of the states", "program": "our DFT code", "known_error": "In our tests on 61 crystals, our DFT code and VASP agreed within 0.05 eV on a centre and 1 point on a share nine times in ten, but another choice of orbitals often changes a share by 10 to 60% of itself, and typically moves a centre by 0.1 eV, or by 0.3 for an early metal's d and 0.7 for a metal's p."}, "notes": ["Our DFT code projects the states on free atoms' orbitals, made orthogonal by Löwdin's method, and our own script averages over energy, so counts and shares are approximate.", "A shell's centre is the mean energy of the middle 80% of its filled states, over all its element's atoms, and its marks are the means around their 10% and 90% points. Its count includes its share of the bonds, so a formally empty shell has one too.", "Energies are from the Fermi level, and states are counted down to −12 eV, or −17 for Ta 5d and Si 3p. A shell may have gaps between its marks, so its centre is a mean and needn't be a level. Weight in a distant band can pull a mark far out, and the centre too.", "Densities of states are of both spins, and are converged to about 5%, except beside narrow peaks and in dips. Those at the Fermi level are averaged over about 0.1 eV, so beside a steep edge they take in its tail.", "The rest of the states lies in shells that aren't named, such as most elements' outer s, or in no orbital, as between the atoms. Most metals' empty p shells aren't projected on, so their neighbours' counts and shares take in part of that weight.", "These states are calculated without spin–orbit coupling, which would split Ta 5d."], "values": {"filled_shells": {"Ta 5d": {"electrons_per_atom": 4.0, "centre_eV": -2.99, "lower_mark_eV": -6.9, "upper_mark_eV": -0.7}, "Rh 4d": {"electrons_per_atom": 8.3, "centre_eV": -3.59, "lower_mark_eV": -6.0, "upper_mark_eV": -1.3}, "Si 3p": {"electrons_per_atom": 2.9, "centre_eV": -4.37, "lower_mark_eV": -6.7, "upper_mark_eV": -1.4}}, "states_at_the_fermi_level_per_eV_per_atom": 0.31, "mean_states_per_eV_per_atom_in_ranges_from_the_fermi_level": {"−1.5 to 0 eV": 0.55, "−0.3 to 0 eV": 0.33, "0 to 0.3 eV": 0.33, "0 to 1.5 eV": 0.54}, "shares_at_the_fermi_level_percent": {"Ta 5d": 59, "Rh 4d": 27, "Si 3p": 7, "the rest": 7}, "states_at_the_fermi_level_per_eV_per_atom_of_its_element": {"Ta 5d": 0.56, "Rh 4d": 0.26, "Si 3p": 0.069}}, "structure": {"cell": {"a": 6.388, "b": 3.75, "c": 10.929, "beta": 90.41}, "sites": [["Ta", "2e", 0.0184, 0.25, 0.2086], ["Ta", "2e", 0.5292, 0.25, 0.1162], ["Ta", "2e", 0.6493, 0.25, 0.4239], ["Rh", "2e", 0.0135, 0.25, 0.5928], ["Rh", "2e", 0.1455, 0.25, 0.9584], ["Rh", "2e", 0.6343, 0.25, 0.7065], ["Si", "2e", 0.2357, 0.25, 0.4161], ["Si", "2e", 0.2723, 0.25, 0.75], ["Si", "2e", 0.7622, 0.25, 0.9149]], "relaxed_in": "r²SCAN", "starting_structure": "a calculated one from the Alexandria database"}, "ground_state": {"method": "r²SCAN", "program": "our DFT code", "energy_above_hull_meV_per_atom": 38, "magnetic_order": "none"}, "notes_on_the_results": {"notes": ["Within 1.5 eV of the Fermi level the density of states, per eV and atom and averaged over about 0.1 eV, is highest (0.81) at the lower end of that range. Within 1.5 eV of the Fermi level it is lowest (0.31) at −0.05 eV.", "The remaining notes are on the crystal's structure and ground state.", "The crystal lies 38 meV per atom above another structure of this formula, a measured one (COD 1522285) in space group Pnma."]}, "run_times": {"this_property": ["Our DFT code, r²SCAN single point with density of states (18 atoms, 240 k-points, 1,188-point k-mesh for the density of states): 1.9 min on 16 vCPUs (Intel Xeon)."]}}